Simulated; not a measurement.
{"series": "Crystals of Cr with 4 ligands bound by 1 O", "what_changes": "the ligands, or the crystal's form", "about": "These values are gathered from the members' own records, and the series may have further members that aren't given here. A pair of members is compared in the methods that have both. The methods disagree on it if two put it in opposite orders, each by more than any stated margin, and it's otherwise too close to tell if one is within that margin. Signs are counted likewise. A percentage is null where the mean size is within the margin. Agreement between methods doesn't show that they're right.", "quantities": [{"quantity": "the static energy of sublimation, in kJ/mol", "methods_and_checks": ["Plane-wave PAW DFT in VASP 6.6.1, at 520 eV, without spin–orbit coupling. rev-vdW-DF2 relaxed the crystal, with its cell and in its starting symmetry unless a mode at Γ proved clearly unstable, and the free molecule. r²SCAN-D4, r²SCAN+rVV10 and, in all but the dearest crystals, PBE0-D4 are single points on those structures. The compound is taken to stay this crystal and to evaporate whole: melting, other crystal forms, the loss of a ligand and decomposition weren't calculated, so a value doesn't show that it can be sublimed. In a check against measurements, rev-vdW-DF2 met our marks for enthalpies and temperatures, but missed our mark for changes between like compounds. They're mostly halides, carbonyls, cyclopentadienyls and β-diketonates, with no amide or alkoxide. Some vibrations, single points and gases' shapes were redone after its first scores. On 69 measured crystals the enthalpy's mean error was 13% in rev-vdW-DF2, 13% in r²SCAN-D4, 19% in r²SCAN+rVV10 and 11% in PBE0-D4, with biases of +8%, +3%, +17% and +3%. Part of that is the measurements', as two of one compound differ by 13% on average, in the 39 that have several. In rev-vdW-DF2 the change between 92 like pairs was off by 14 kJ/mol (81% of its mean size), with the right sign in 40 of the 53 changes of 10 kJ/mol or more. On 29, the kelvins at which a measured pressure is reached were off by 8%, 12%, 8% and 12%, in that order of methods, and the pressures by a mean 1.0, 1.6, 1.0 and 1.7 powers of ten. For the 16 metal-organics, hypothetical packings included, log10 of the calculated pressure over the measured one averaged +1.2, +1.9, +0.1 and +2.4, and 9 M(acac)3's entropies of sublimation were 12 to 20% too high, which r²SCAN+rVV10's high enthalpies offset. Hypothetical packings were off by 24% in 25 enthalpies and 15% in 6 temperatures, in rev-vdW-DF2. The worst temperature, ZrBr4's, was off by -44%."], "members": [{"member": "Cr(C10H21O)3O (C10H21O is CC(C)(C)C(C)([O-])C(C)(C)C) in C2/c, COD 4317252", "rev-vdW-DF2": 162.0, "r²SCAN-D4": 137.6, "r²SCAN+rVV10": 166.4, "PBE0-D4": 125.3}, {"member": "Cr(C9H21OSi)4 (C9H21OSi is CC(C)(C)[Si](C)([O-])C(C)(C)C) in C2/c, COD 4333731", "rev-vdW-DF2": 188.1, "r²SCAN-D4": 159.4, "r²SCAN+rVV10": 192.4, "PBE0-D4": 146.5}], "agreement": {"margin": 2.0, "all methods": {"on_each_member's_sign": {"agree": 2, "disagree": 0}, "on_each_pair's_order": {"agree": 1, "disagree": 0}}, "r²SCAN-D4 against rev-vdW-DF2": {"on_each_member's_sign": {"agree": 2, "disagree": 0}, "on_each_pair's_order": {"agree": 1, "disagree": 0}, "mean_difference": -26.5, "mean_absolute_difference_as_percent_of_the_mean_size": 15.2, "mean_absolute_difference_in_changes_between_members_as_percent_of_their_mean_size": 16.5}, "r²SCAN+rVV10 against rev-vdW-DF2": {"on_each_member's_sign": {"agree": 2, "disagree": 0}, "on_each_pair's_order": {"agree": 1, "disagree": 0}, "mean_difference": 4.35, "mean_absolute_difference_as_percent_of_the_mean_size": 2.5, "mean_absolute_difference_in_changes_between_members_as_percent_of_their_mean_size": 0.4}, "PBE0-D4 against rev-vdW-DF2": {"on_each_member's_sign": {"agree": 2, "disagree": 0}, "on_each_pair's_order": {"agree": 1, "disagree": 0}, "mean_difference": -39.1, "mean_absolute_difference_as_percent_of_the_mean_size": 22.4, "mean_absolute_difference_in_changes_between_members_as_percent_of_their_mean_size": 18.8}}}]}